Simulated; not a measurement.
{"material": "P-3m1 TiSe₂(0001) on P6₃/m Nb₃Te₄(11-20)", "family": "joints between two conductors", "design": {"substrate": "Nb3Te4", "film": "TiSe2", "fit": 1}, "method": "One abrupt interface between two stoichiometric slabs in vacuum, at 0 K, with the film strained to the substrate. Indices are on the axes of each space group's standard setting. Each crystal was relaxed beforehand in r²SCAN+rVV10 in VASP. The learned potential PET-MAD ranked its faces and endings, and with D3 chose the arrangement, and but for magnetic metals and some other magnets set the film's thinning and inner displacements and each slab's far face, which DFT holds as they are. r²SCAN+rVV10 in our DFT code (PAW, 480 eV, dipole correction) relaxed up to 6 Å on each side of the interface, and the same atoms of each slab alone, for up to three pairs of endings. The values are those of the pair with the highest work of separation less the cost of its two cuts, which is the potential's less what the bare slabs gain in DFT.", "check_against_measurements": {"summary": "The works were compared with published values for 30 pairs. The 6 pairs of solid elements, whose values rest on estimated surface energies, were 0.27 J/m² off (root mean square), but the 24 of a metal on a carbide, nitride or boride, mostly measured as liquid drops and then raised by 28% (the median by which the solid metals' calculated surface energies exceed their liquids' measured surface tensions), were 1.3 J/m² too high on average, and their differences hardly beat predicting none (1.15 against 1.26 J/m²). The work functions of 41 faces, nearly all of elements, were 0.31 eV off, and 0.11 eV too low on average. Works between other compounds, and the distance, are unchecked. About a fifth of the library was added after this comparison: most of its magnets, ordered alloys and semimetals, every crystal of over 24 atoms, and those with Pr, Nd or a noble gas.", "properties": {"work of separation": {"bar": "missed, with an error in a change of 1.18 J/m², against a bar of 0.45 and 1.44 for predicting no change", "least_change_taken_as_resolved": "1.45 J/m²"}, "contact potential": {"bar": "missed, with an error in a change of 0.41 eV, against a bar of 0.30 and 0.82 for predicting no change", "least_change_taken_as_resolved": "0.45 eV"}}}, "warnings": ["Nothing tests how far the two crystals would react in time, or whether this interface could be grown. Other faces, endings or oxygen contents can give very different values."], "caution": "Some of these results are doubtful; see the notes after them.", "substrate": {"formula": "Nb3Te4", "space_group": "P6_3/m", "lattice_lengths_A": [10.752, 10.752, 3.648], "face": "(11-20)", "cells_in_the_ending": 1, "outer_planes_before_relaxing": "Te, Nb at 0.7 Å, Te at 1.1 Å, Nb at 1.5 Å (the cut goes through a plane of Te₂, and leaves it partly filled, with Te)", "on_the_relaxed_bare_face": "each element's outermost atom lies at a depth of 0.0 Å for Te and 1.2 Å for Nb", "bare_work_function_eV": 4.53}, "film": {"formula": "TiSe2", "space_group": "P-3m1", "lattice_lengths_A": [3.546, 3.546, 6.074], "face": "(0001)", "cells_in_the_ending": 1, "outer_planes_before_relaxing": "Se, Ti at 1.5 Å", "on_the_relaxed_bare_face": "each element's outermost atom lies at a depth of 0.0 Å for Se and 1.5 Å for Ti", "note": "The lattice lengths are the unstrained crystal's, and the bare levels the strained film's.", "bare_work_function_eV": 5.58}, "fit": "6 cells of TiSe₂(0001) on 1 of Nb₃Te₄(11-20), with [11-20] along [0001], in 67.9 Å² and 78 atoms; the film is strained by +2.9% and +1.1% in the plane and −0.9% along its normal", "values": {"work_of_separation_J_per_m2": 0.3, "shortest_distance_across_A": 2.69, "contact_potential_eV": 1.05}, "standard_errors": {}, "definitions": {"work_of_separation_J_per_m2": "The energy to part the interface into two relaxed slabs, with the film still strained.", "shortest_distance_across_A": "The shortest distance between an atom of the substrate and one of the film.", "contact_potential_eV": "The film's work function less the substrate's, on the bare faces that join."}, "search": ["the learned potential PET-MAD, with D3's dispersion, relaxed 32 placings, and has a work of separation of 0.36 J/m² for this one", "Nb₃Te₄ ends, before relaxing and in one cell of its face, in Te, Nb at 0.7 Å, Te at 1.1 Å, Nb at 1.5 Å (the cut goes through a plane of Te₂, and leaves it partly filled, with Te)", "TiSe₂ ends, before relaxing and in one cell of its face, in Se, Ti at 1.5 Å"], "other_endings": [], "bonding": "shortest distance across 2.69 Å (Se–Nb, the film's atom first); contacts within 1.17 times their covalent radii and 0.7 Å of both atoms' shortest: Se–Nb 1.5 per nm² at 2.69 Å, Se–Te 1.5 per nm² at 2.92 Å", "structure": {"cell_A": [[3.648, 0.0, 0.0], [0.0, 18.623, 0.0], [0.0, 0.0, 40.96]], "symbols": "Te Nb Te Nb Te Te Nb Nb Te Te Nb Te Nb Te Te Nb Te Nb Te Te Nb Nb Te Te Nb Te Nb Te Te Nb Te Nb Te Te Nb Nb Te Te Nb Te Nb Te Se Ti Se Se Ti Se Se Ti Se Se Ti Se Se Ti Se Se Ti Se Se Ti Se Se Ti Se Se Ti Se Se Ti Se Se Ti Se Se Ti Se", "substrate_atoms": 42, "positions_from_the_learned_potential_A": [[0.91, 3.09, 6.66], [2.74, 1.36, 7.92], [0.91, 12.88, 8.1], [2.74, 4.37, 8.66], [0.92, 17.91, 8.15], [0.91, 6.47, 8.94], [0.91, 15.3, 9.35], [2.74, 13.26, 10.18], [2.73, 2.26, 10.47], [2.74, 9.89, 10.22], [0.91, 4.42, 10.86], [2.74, 15.82, 11.34], [0.91, 8.35, 11.65], [0.91, 12.45, 12.31], [2.74, 6.18, 12.3], [2.74, 10.25, 13.0], [0.91, 3.14, 13.45], [2.74, 14.07, 13.87], [0.91, 8.71, 14.43], [0.91, 16.09, 14.49], [0.91, 5.7, 14.54], [2.74, 3.61, 15.5], [2.74, 11.85, 15.55], [2.74, 0.6, 15.61], [0.91, 13.86, 16.17], [2.74, 6.17, 16.59], [0.91, 17.68, 17.04], [0.91, 3.11, 17.72], [2.74, 15.48, 17.73], [2.74, 0.94, 18.4], [0.91, 12.1, 18.71], [2.74, 4.89, 19.14], [0.91, 18.0, 19.82], [0.92, 7.03, 19.72], [0.91, 14.65, 19.88], [2.74, 12.6, 20.72], [2.73, 2.68, 20.98], [2.74, 9.99, 21.87], [0.91, 4.76, 21.3], [2.74, 15.03, 21.95], [0.91, 8.0, 22.5], [2.74, 6.01, 23.02], [0.93, 10.44, 34.3], [2.75, 9.42, 32.81], [2.75, 11.49, 31.31], [0.92, 10.52, 28.17], [2.74, 9.58, 26.69], [2.74, 11.57, 25.19], [2.75, 13.55, 34.3], [0.92, 12.53, 32.81], [0.93, 14.59, 31.31], [2.74, 13.56, 28.24], [0.93, 12.64, 26.69], [0.92, 14.69, 25.24], [0.93, 16.65, 34.3], [2.75, 15.63, 32.81], [2.75, 17.7, 31.31], [0.92, 16.64, 28.31], [2.75, 15.66, 26.8], [2.75, 17.77, 25.32], [2.75, 1.13, 34.3], [0.92, 0.11, 32.81], [0.93, 2.18, 31.31], [2.75, 1.05, 28.44], [0.93, 0.07, 26.84], [0.93, 2.25, 25.46], [0.93, 4.23, 34.3], [2.75, 3.22, 32.81], [2.75, 5.28, 31.31], [0.92, 4.27, 28.48], [2.79, 3.07, 27.07], [2.73, 5.28, 25.76], [2.75, 7.34, 34.3], [0.92, 6.32, 32.81], [0.93, 8.39, 31.31], [2.74, 7.57, 28.38], [0.9, 6.4, 27.09], [0.91, 8.38, 25.17]], "relaxed_positions_A": [[0.91, 3.09, 6.66], [2.74, 1.36, 7.92], [0.91, 12.88, 8.1], [2.74, 4.37, 8.66], [0.92, 17.91, 8.15], [0.91, 6.47, 8.94], [0.91, 15.3, 9.35], [2.74, 13.26, 10.18], [2.73, 2.26, 10.47], [2.74, 9.89, 10.22], [0.91, 4.42, 10.86], [2.74, 15.82, 11.34], [0.91, 8.35, 11.65], [0.91, 12.45, 12.31], [2.74, 6.18, 12.3], [2.74, 10.25, 13.0], [0.91, 3.14, 13.45], [2.74, 14.07, 13.87], [0.91, 8.71, 14.43], [0.91, 16.09, 14.49], [0.91, 5.7, 14.54], [2.74, 3.61, 15.5], [2.74, 11.85, 15.55], [2.74, 0.6, 15.61], [0.91, 13.86, 16.17], [2.74, 6.17, 16.59], [0.91, 17.68, 17.04], [0.91, 3.12, 17.72], [2.74, 15.48, 17.72], [2.74, 0.94, 18.39], [0.91, 12.27, 18.77], [2.74, 4.91, 19.18], [0.91, 17.99, 19.83], [0.91, 7.01, 19.76], [0.91, 14.81, 19.93], [2.74, 12.77, 20.79], [2.74, 2.65, 20.95], [2.74, 10.04, 21.81], [0.91, 4.72, 21.31], [2.74, 15.16, 22.03], [0.91, 8.1, 22.52], [2.74, 6.06, 22.96], [0.91, 10.43, 34.43], [2.73, 9.41, 32.94], [2.74, 11.48, 31.44], [0.91, 10.54, 28.18], [2.73, 9.58, 26.72], [2.73, 11.61, 25.2], [2.74, 13.54, 34.43], [0.91, 12.52, 32.94], [0.91, 14.58, 31.44], [2.73, 13.57, 28.26], [0.91, 12.65, 26.7], [0.91, 14.74, 25.28], [0.91, 16.64, 34.43], [2.73, 15.62, 32.94], [2.74, 17.69, 31.44], [0.91, 16.65, 28.37], [2.74, 15.68, 26.84], [2.74, 17.8, 25.37], [2.74, 1.12, 34.43], [0.91, 0.1, 32.94], [0.91, 2.17, 31.44], [2.74, 1.07, 28.49], [0.91, 0.1, 26.92], [0.91, 2.25, 25.51], [0.91, 4.22, 34.43], [2.73, 3.21, 32.94], [2.74, 5.27, 31.44], [0.91, 4.24, 28.58], [2.74, 3.13, 27.11], [2.74, 5.28, 25.78], [2.74, 7.33, 34.43], [0.91, 6.31, 32.94], [0.91, 8.38, 31.44], [2.74, 7.59, 28.39], [0.91, 6.31, 27.15], [0.91, 8.41, 25.19]], "largest_force_eV_per_A": 0.043}, "notes_on_the_results": {"warnings": ["TiSe₂ has few states at its Fermi level, which its faces, strain or doping can therefore move, and it's calculated without spin–orbit coupling."]}, "run_times": ["structure search with the learned potential PET-MAD and D3 (78 atoms): 137 s on 16 vCPUs (AMD EPYC).", "r²SCAN+rVV10 relaxation of a slab in our DFT code, 3 runs (36 to 78 atoms): 90 to 241 s each on 16 vCPUs (AMD EPYC).", "r²SCAN+rVV10 single point of a slab in our DFT code (78 atoms): 183 s on 60 vCPUs (AMD EPYC).", "r²SCAN+rVV10 single point of a slab in our DFT code, 2 runs (36 to 42 atoms): 104 to 242 s each on 16 vCPUs (Intel Xeon)."]}